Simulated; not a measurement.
{"formula": "K2NaInF6", "space_group": "Fm-3m", "property": "infrared spectrum", "method": {"name": "r²SCAN, from the harmonic vibrations at Γ and the Born charges", "program": "dft", "known_error": "In our tests of r²SCAN on 200 measured infrared and Raman lines of 41 crystals, half of the frequencies were within 1.6% and nine in ten within 7%, soft ones worst, but no intensity was compared with a measurement."}, "notes": ["By symmetry, the optical modes are A1g + Eg + 2T2g, seen in Raman spectra alone; 4T1u, seen in infrared spectra alone; and T1g + T2u, seen in neither.", "Only a few kinds of bond are examined in naming a mode's motion, so it may also stretch others.", "The lines are at their harmonic, transverse frequencies, and a negative one is imaginary. Stability away from Γ wasn't calculated. Intensities are areas, averaged over directions and for a mole of the formula as it's written. A relative one has the largest as 100, and is null where symmetry forbids the line. Only the main shares of the kinetic energy are given.", "The remaining notes are on the crystal's structure and ground state.", "A real form can lie above another if it is made at high pressure or temperature. DFT can also misrank two forms, as r²SCAN puts rutile above anatase, and hcp Co above bcc.", "The gap of a halide in r²SCAN is typically 25 to 35% too narrow, by our tests."], "caution": "Some of these results are doubtful; see the notes after them.", "structure": {"cell": {"a": 8.539}, "sites": [["K", "8c", 0.25, 0.25, 0.25], ["Na", "4a", 0, 0, 0], ["In", "4b", 0.5, 0.5, 0.5], ["F", "24e", 0.258, 0, 0]], "relaxed_in": "r²SCAN", "starting_structure": "a calculated one from the Materials Project"}, "values": {"infrared_active_lines": 4, "strongest_line_cm-1": null, "as_calculated_for_the_unstable_structure": {"strongest_line_cm-1": 493, "its_intensity_km_per_mol": 707, "total_intensity_km_per_mol": 1603, "highest_polar_longitudinal_frequency_cm-1": 538, "lines": [{"frequency_cm-1": -78, "symmetry": "T1g", "relative_intensity": null, "raman_active": false, "kinetic_energy": "F 100%", "motion": "turns InF₆ groups"}, {"frequency_cm-1": 70, "symmetry": "T1u", "relative_intensity": 68, "raman_active": false, "kinetic_energy": "K 72%, F 23%"}, {"frequency_cm-1": 78, "symmetry": "T2g", "relative_intensity": null, "raman_active": true, "kinetic_energy": "K 94%"}, {"frequency_cm-1": 106, "symmetry": "T2u", "relative_intensity": null, "raman_active": false, "kinetic_energy": "F 100%", "motion": "bends InF₆ groups"}, {"frequency_cm-1": 185, "symmetry": "T1u", "relative_intensity": 56, "raman_active": false, "kinetic_energy": "F 58%, In 29%", "motion": "bends InF₆ groups"}, {"frequency_cm-1": 215, "symmetry": "T2g", "relative_intensity": null, "raman_active": true, "kinetic_energy": "F 94%", "motion": "bends InF₆ groups"}, {"frequency_cm-1": 262, "symmetry": "T1u", "relative_intensity": 3, "raman_active": false, "kinetic_energy": "Na 82%, In 17%"}, {"frequency_cm-1": 412, "symmetry": "Eg", "relative_intensity": null, "raman_active": true, "kinetic_energy": "F 100%", "motion": "stretches In–F antisymmetrically"}, {"frequency_cm-1": 493, "symmetry": "T1u", "relative_intensity": 100, "raman_active": false, "kinetic_energy": "F 84%", "motion": "stretches In–F antisymmetrically"}, {"frequency_cm-1": 536, "symmetry": "A1g", "relative_intensity": null, "raman_active": true, "kinetic_energy": "F 100%", "motion": "stretches In–F symmetrically"}]}}, "ground_state": {"method": "r²SCAN", "program": "dft", "energy_above_hull_meV_per_atom": 10, "magnetic_order": "none"}, "notes_on_the_results": {"notes": ["No line or strength counts as a value, since the structure is unstable.", "The Born charges, as means over directions and each element's atoms, are 1.17 for K, 1.10 for Na, 2.82 for In and −1.04 for F. A flat surface's strongest phonon polariton, at which the permittivity is −1, lies at 521 cm⁻¹.", "An imaginary frequency means that in r²SCAN the crystal would distort along that vibration. Moving the atoms along the vibration at 78i cm⁻¹ would lower the space group to I4/m, R-3 or C2/m, or further, depending on how its components are combined.", "The remaining notes are on the crystal's structure and ground state.", "The crystal lies 10 meV per atom above another structure of this formula, one from OQMD in space group P2_1/c."]}, "run_times": {"this_property": ["r²SCAN DFPT Γ-point phonons, permittivity and Born charges with their ground state (10 atoms, 4×4×4 k-mesh, further k-points of its own for the field's response): 36 s on 4 vCPUs (Intel Xeon 6975P-C)."]}}